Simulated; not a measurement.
{"formula": "C18H26N2O20Yb2", "space_group": "P-1", "property": "effective masses", "method": {"name": "r²SCAN+rVV10 without spin–orbit coupling or phonons, as the bare bands' conductivity masses, averaged over each edge's carriers at 300 K", "program": "The DFT code and BoltzTraP2 26.3.1"}, "notes": ["A carrier's mass is the harmonic mean over directions.", "The distance to the next band is the least at one k-point, among the states within 0.1 eV of the edge.", "A density-of-states mass is that of one band with both spins which would hold as many carriers.", "Spin–orbit coupling on its heavy atoms can change the masses markedly.", "The moments are held in their order, which a real crystal may have lost at 300 K. Another order, even of nearly the same energy, can halve or double a heavy mass.", "Values are capped at 50 mₑ. A heavier mass is only rough, and the interpolation's noise can make it far too light.", "Coordinates of k are in the reciprocal axes of the conventional cell.", "The remaining notes are on the crystal's structure and ground state.", "r²SCAN binds trivalent Yb too weakly, by about 0.6 eV for each Yb atom beyond its usual error, and divalent YbCl₂ by 0.4, in our tests against measurement. It also puts Yb's filled 4f levels too high, which narrows the gap of a compound of divalent Yb or closes it.", "Beside the open 4f shell of trivalent Ce, Eu or Yb, the gap in r²SCAN+rVV10 usually opens at the 4f levels, and was 4 to 8 times too narrow in our tests on five oxides.", "With spin–orbit coupling a gap in r²SCAN+rVV10 is usually too narrow, so it needn't be nearer the real one than the gap without.", "r²SCAN+rVV10 can choose the wrong magnetic order, or give one to a crystal that really has none."], "caution": "Some of these results are doubtful; see the notes after them.", "structure": {"cell": {"a": 5.27, "b": 8.625, "c": 15.114, "alpha": 107.82, "beta": 90.74, "gamma": 95.22}, "sites": [["N", "2i", 0.1494, 0.1455, 0.3879], ["H", "2i", 0.0855, 0.2256, 0.2747], ["H", "2i", 0.0576, 0.0163, 0.6447], ["H", "2i", 0.0368, 0.9017, 0.8972], ["H", "2i", 0.2911, 0.8781, 0.1567], ["H", "2i", 0.2598, 0.9548, 0.0279], ["H", "2i", 0.2102, 0.5809, 0.568], ["H", "2i", 0.2385, 0.0863, 0.5057], ["H", "2i", 0.1365, 0.742, 0.9033], ["H", "2i", 0.3221, 0.1394, 0.6508], ["H", "2i", 0.4959, 0.7664, 0.1745], ["H", "2i", 0.3438, 0.6479, 0.0322], ["H", "2i", 0.4567, 0.0708, 0.103], ["H", "2i", 0.4356, 0.3833, 0.0569], ["Yb", "2i", 0.0615, 0.6507, 0.2584], ["C", "2i", 0.218, 0.2333, 0.3318], ["C", "2i", 0.2237, 0.4645, 0.9074], ["C", "2i", 0.3095, 0.7253, 0.4332], ["C", "2i", 0.3036, 0.1571, 0.4608], ["C", "2i", 0.3891, 0.6588, 0.5804], ["C", "2i", 0.4486, 0.3313, 0.3444], ["C", "2i", 0.4299, 0.5542, 0.9789], ["C", "2i", 0.4652, 0.7451, 0.5195], ["C", "2i", 0.5142, 0.4323, 0.282], ["O", "2i", 0.0426, 0.5418, 0.892], ["O", "2i", 0.1088, 0.6296, 0.4148], ["O", "2i", 0.1435, 0.1317, 0.6686], ["O", "2i", 0.1924, 0.8579, 0.9104], ["O", "2i", 0.2853, 1.0137, 0.0952], ["O", "2i", 0.231, 0.317, 0.8579], ["O", "2i", 0.3245, 0.8012, 0.1913], ["O", "2i", 0.2563, 0.5166, 0.7185], ["O", "2i", 0.3367, 0.4629, 0.235], ["O", "2i", 0.3848, 0.8007, 0.3761]], "relaxed_in": "r²SCAN+rVV10", "starting_structure": "a measured one from the Crystallography Open Database"}, "values": {"electron_mass_mₑ": "over 50", "electron_masses_by_direction_mₑ": {"at 9° from [110]": "over 50", "at 11° from [101]": "over 50", "at 29° from [1−10]": "over 50"}, "electron_mass_within_layers_mₑ": "over 50", "electron_density_of_states_mass_mₑ": 22, "effective_density_of_conduction_states_at_300_K_per_cm3": 2.5e+21, "conduction_bottom_at": "zone-boundary point k = (0.5, 0, 0)", "distance_to_the_next_conduction_band_of_its_spin_eV": 0.0, "distance_to_the_conduction_bottom_of_the_other_spin_eV": 2.49, "hole_mass_mₑ": 36, "hole_masses_by_direction_mₑ": {"at 10° from the normal to the bc plane": 20, "at 8° from b": 37, "at 8° from the normal to the ab plane": "over 50"}, "hole_mass_within_layers_mₑ": 35, "hole_density_of_states_mass_mₑ": 10, "effective_density_of_valence_states_at_300_K_per_cm3": 8.3e+20, "valence_top_at": "near k = (0.18, −0.04, 0.43)", "distance_to_the_next_valence_band_of_its_spin_eV": 0.0, "distance_to_the_valence_top_of_the_other_spin_eV": 0.18}, "ground_state": {"method": "r²SCAN+rVV10", "program": "dft", "energy_above_hull_meV_per_atom": 115, "magnetic_order": "ferromagnetic", "kind_of_order_is_decided_in_this_method": false}, "notes_on_the_results": {"notes": ["The conduction band comes within 0.02 eV of its bottom at a point near k = (0.18, −0.04, 0.43) too.", "Electrons, whose edge lies at the zone-boundary point k = (0.5, 0, 0): 1100 mₑ at 9° from [110], 1800 at 11° from [101] and 4500 at 29° from [1−10], with a harmonic mean of 1800. Within the layers the mass runs from 1700 mₑ at 12° from c to 2100 at 13° from a, with a harmonic mean of 1900. Their band comes within 0.02 eV of that edge at a point near k = (0.18, −0.04, 0.43), where the gap counts as direct. Their density-of-states mass, that of one band with both spins which would hold as many carriers as all their valleys do, is 21.7 mₑ. Two bands of one spin meet at the edge, to within 5 meV. The other spin's edge lies about 2.49 eV higher.", "Holes, whose edge lies at a point near k = (0.18, −0.04, 0.43): 19.6 mₑ at 10° from the normal to the bc plane, 37.0 at 8° from b and 170 at 8° from the normal to the ab plane, with a harmonic mean of 35.7. Within the layers the mass runs from 20.2 mₑ at 5° from a to 130 at 5° from c, with a harmonic mean of 35.1, or 28.8 with the heavier counted as 50. Their density-of-states mass, that of one band with both spins which would hold as many carriers as all their valleys do, is 10.3 mₑ. At the edge's own wavevector, the next band of its spin lies 0.05 eV lower. Among the states within 0.1 eV of the edge, that vertical distance falls to zero. The other spin's edge lies about 0.18 eV lower.", "HSE06 puts the conduction bottom at Γ, so the electrons' masses may differ from these.", "HSE06 puts the valence top at Γ, so the holes' masses may differ from these.", "The gap of these bands, 1.02 eV, is well under HSE06's, 4.56, so their edges may be other states than the real ones, or have other shapes.", "A check of the slopes at some points suggests that the interpolation makes the electrons about 8% too heavy.", "The remaining notes are on the crystal's structure and ground state.", "Its volume ends 9% smaller than in the measured structure from which it began. The calculation leaves out thermal and zero-point expansion.", "The magnetic order is undecided, since the lowest states are too close to rank with confidence.", "The ground state's band edges weren't searched for again with spin–orbit coupling, so its gap with that may be too wide."], "on_the_method": {"known_error": "We have no test on magnets or on bands as narrow as its electrons' and holes', whose masses depend strongly on the functional, and whose real carriers often hop as small polarons."}}, "run_times": {"this_property": ["r²SCAN+rVV10 single point with band energies, 7 runs (68 atoms, 64 k-points, spin-polarised): from 85 s (bands at 1 k-point) to 3.8 min (bands at 160 k-points) on 16 vCPUs (AMD EPYC), summing to 19 min.", "BoltzTraP2, band interpolation and Boltzmann transport (68 atoms, 22 bands, 90 irreducible k-points): 5 s on 4 vCPUs (Intel Xeon).", "Together these used 5.1 vCPU-hours."]}}